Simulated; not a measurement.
{"material": "amorphous SiO₂/largely crystalline HfO₂ with an oxide layer of 75% Ba and 25% Ti", "family": "dipole layers between amorphous silica and largely crystalline hafnia", "design": {"dopant": "Ba", "codopant": "Ti", "share": 25}, "added_cations_1e14_per_cm2": {"Ba": 5.44, "Ti": 1.81}, "method": "Learned potentials made this structure. NEP89 quenched the two films, and PET-MAD relaxed them, and then, with every mass set to 25 u, melted the middle of the stack at 5000 K, held it at 3200 K for 4.5 ps, cooled it to 1400 K in 9 ps and then to 100 K, and relaxed it. r²SCAN at 500 eV (PAW, Γ point, dipole correction) then relaxed it for up to 12 steps, towards 0.12 eV/Å. Atoms tagged 0 stayed where the potentials put them, and those tagged 2 moved as one body. The undoped stacks' and crystalline oxides' values were calculated beforehand in the DFT code, with the same PAW files. A threshold shift is the vacuum step of a blank, which is the same stack with a layer of HfO₂, less this stack's.", "check_against_measurements": "This method missed its check: for six elements, differences between mean shifts were 0.32 V off, where 0.25 was allowed and predicting no change gives 0.44. That supports a large change's direction, and not its size. The other quantities are unchecked. No measured shift was compared for Ba. Measured with Ti alone, in other stacks: about +0.25 V for 1 nm of its oxide (Maeng et al., Applied Physics Letters 96, 082905, 2010).", "limits": "There is no silicon channel, gate metal or fixed charge, and the layer was put at the interface by hand. The potentials have no explicit long-range electrostatics. PET-MAD's energies favour large dipoles more than r²SCAN's do, so it probably exaggerates differences between layers. The slab's free faces can set its gap. The melt's height is fixed by an assumed volume for each oxide, which the added thickness mostly repeats.", "note": "This is one small glass. Its step scatters from glass to glass by 0.6 to 1.2 V, depending on the layer, so only the mean of many is a prediction. A state's shares are as the DFT code divides it among the atoms, and another division would give other shares.", "zero_of_the_shifts": "The blank only adds HfO₂ to HfO₂, which should shift nothing, yet its vacuum step lies 0.26 ± 0.05 V from that of the stack with no layer, for an unknown cause. So the zero of these shifts is unsure by about that much, and those from the blank were mostly more negative than the measured ones.", "threshold_shift_of_all_cells_V": {"mean": -1.033, "standard_error": 0.081, "cells": 127, "mean_from_the_stack_with_no_layer": -0.768}, "r2SCAN": {"vacuum_step_hafnia_less_silica_eV": -0.168, "slab_gap_eV": 3.835, "highest_filled_state_shares": {"O": 0.95, "Si": 0.0, "Hf": 0.02, "Ti": 0.01, "Ba": 0.01}, "lowest_empty_state_shares": {"O": 0.24, "Si": 0.01, "Hf": 0.05, "Ti": 0.68, "Ba": 0.02}, "threshold_shift_V": -1.197, "largest_force_left_eV_per_angstrom": 0.195, "dopants": {"Ba": {"effective_coordination_number": 6.0, "oxygen_bond_angstrom": 2.736, "share_of_its_oxygens_on_Si": 0.57, "share_of_its_oxygens_on_Hf": 0.43}, "Ti": {"effective_coordination_number": 4.32, "oxygen_bond_angstrom": 1.881, "share_of_its_oxygens_on_Si": 0.22, "share_of_its_oxygens_on_Hf": 0.67}}, "Si_O_Si_bridges": 43, "oxygens_on_one_Si": 10, "O_O_bonds": 0}, "structure_from_the_learned_potentials": {"cell_angstrom": [10.5, 10.5, 30.0], "elements": "O O O O O Si Si O Si Si Si Si O O O O O O Si O O O Si O Si Si O Si Si O O O O O O Si O O O O Si O O O O Si Si Si O O O Si Si Si O O O O O O O Si O O O Si O O Si Si O O Hf O O O Hf Hf O O O O Hf O O Hf O O Hf O Hf O O O Hf O O O O O Hf Hf O O O O O O O Hf O O O O O O O Hf Hf Hf Hf O O O O O Hf O O Hf Hf O O Hf Hf O O Hf Hf O Hf Hf O O Ti O Ba Ba O O Ba Ti Ba O O O O O O Ba Ba O", "tags": "000111011101001011000011101100111010001100010100101011000010011110001111122112112121112111222211122221122222211211121122211122222212112112111221111111111111111111", "positions_angstrom": [[0.65, 7.372, 8.902], [7.923, 1.244, 9.131], [8.606, 9.774, 6.118], [0.801, 5.283, 10.927], [2.748, 9.128, 13.636], [7.538, 6.815, 10.381], [7.054, 9.508, 6.561], [6.015, 7.071, 10.949], [8.338, 2.794, 9.461], [4.901, 6.243, 11.9], [3.577, 5.791, 7.493], [3.171, 9.968, 12.35], [9.646, 9.429, 8.426], [1.666, 3.479, 5.566], [8.738, 7.944, 10.377], [0.365, 2.667, 7.664], [7.636, 6.438, 14.085], [4.628, 6.888, 13.303], [6.63, 6.561, 7.296], [2.725, 1.775, 7.188], [2.504, 6.864, 6.894], [7.392, 6.573, 8.741], [0.255, 3.661, 14.076], [0.38, 3.052, 12.522], [6.494, 3.54, 11.908], [6.426, 0.661, 8.868], [5.716, 0.515, 10.296], [8.294, 5.4, 13.107], [10.016, 9.482, 6.858], [9.395, 3.806, 5.793], [9.81, 2.998, 10.168], [8.22, 5.771, 11.475], [3.008, 9.275, 10.809], [0.58, 0.2, 6.675], [7.342, 0.111, 12.551], [1.262, 1.297, 7.677], [8.175, 3.65, 8.106], [7.003, 2.709, 5.867], [7.213, 3.331, 10.486], [3.331, 5.963, 11.341], [0.353, 3.848, 6.517], [1.536, 0.612, 9.106], [5.041, 6.431, 7.585], [5.764, 2.188, 12.369], [3.737, 4.37, 6.747], [4.23, 0.89, 17.075], [5.783, 1.675, 6.176], [3.136, 2.977, 6.182], [7.573, 3.89, 13.087], [4.432, 2.27, 5.449], [1.964, 0.577, 11.875], [7.929, 3.869, 6.52], [2.383, 5.07, 10.381], [1.723, 10.246, 10.46], [6.676, 9.743, 8.134], [6.801, 7.912, 6.391], [5.627, 1.62, 7.811], [6.175, 0.134, 5.734], [0.548, 10.432, 16.763], [0.434, 5.36, 7.134], [0.163, 8.031, 6.441], [10.069, 8.423, 9.602], [0.373, 9.336, 10.696], [5.42, 4.705, 11.824], [4.696, 10.394, 12.586], [0.928, 6.899, 7.347], [2.892, 5.455, 8.924], [7.207, 5.324, 6.409], [5.992, 0.62, 11.911], [0.554, 3.618, 11.022], [2.116, 3.42, 10.466], [9.78, 5.007, 13.758], [6.398, 7.806, 19.003], [1.448, 0.214, 22.538], [10.193, 8.319, 24.548], [9.054, 9.556, 18.427], [3.1, 8.165, 18.206], [3.196, 1.631, 23.021], [1.654, 9.131, 19.222], [0.366, 3.514, 17.427], [6.697, 0.261, 24.493], [3.224, 0.933, 20.82], [10.194, 6.879, 23.024], [3.149, 6.718, 21.005], [1.068, 1.461, 18.742], [8.509, 0.098, 20.242], [4.944, 7.994, 22.734], [3.007, 4.388, 19.777], [1.322, 0.272, 20.344], [5.768, 3.871, 19.957], [4.945, 9.467, 24.123], [8.456, 5.465, 22.539], [3.195, 0.261, 24.494], [8.442, 7.991, 22.737], [1.2, 1.819, 16.557], [4.632, 9.031, 19.288], [10.404, 4.3, 20.429], [6.691, 8.32, 24.551], [4.945, 2.745, 22.731], [6.696, 5.51, 24.493], [4.945, 4.216, 24.122], [1.556, 5.541, 20.418], [6.694, 7.766, 17.124], [10.198, 5.51, 24.498], [3.195, 5.512, 24.496], [3.196, 8.321, 24.549], [8.456, 0.214, 22.539], [1.447, 5.464, 22.539], [10.197, 0.259, 24.496], [6.703, 2.72, 18.715], [10.229, 6.755, 20.866], [8.445, 2.742, 22.736], [10.15, 9.473, 20.667], [10.153, 1.522, 20.875], [8.308, 4.121, 19.028], [1.444, 7.992, 22.738], [8.449, 1.577, 18.775], [10.291, 8.027, 19.137], [3.194, 6.882, 23.023], [6.693, 6.881, 23.024], [1.445, 9.466, 24.124], [6.714, 1.387, 20.82], [6.601, 6.452, 20.787], [0.411, 8.83, 14.855], [4.95, 0.218, 22.538], [10.197, 3.07, 24.546], [8.446, 9.465, 24.123], [6.693, 3.071, 24.547], [1.448, 2.742, 22.734], [1.448, 4.216, 24.123], [10.058, 2.825, 19.129], [3.197, 3.07, 24.548], [4.649, 6.561, 18.688], [4.692, 5.41, 20.387], [6.694, 1.632, 23.023], [8.422, 6.946, 19.087], [1.539, 6.66, 18.74], [8.448, 4.216, 24.123], [5.094, 0.192, 20.353], [5.128, 1.194, 18.505], [8.554, 5.508, 20.432], [10.196, 1.629, 23.022], [4.946, 5.467, 22.537], [6.582, 3.443, 16.949], [9.581, 9.319, 16.553], [2.764, 7.767, 16.27], [2.974, 4.78, 17.086], [9.944, 0.155, 13.255], [10.052, 7.627, 17.103], [3.192, 2.178, 16.928], [6.028, 8.615, 14.759], [1.947, 9.575, 15.465], [8.335, 5.673, 16.605], [3.239, 10.071, 17.196], [5.258, 0.613, 15.899], [8.387, 9.973, 15.407], [1.588, 4.236, 14.752], [6.887, 9.403, 20.223], [1.942, 0.791, 14.911], [7.208, 1.862, 15.055], [1.933, 6.678, 13.74], [10.13, 2.449, 14.958]]}, "structure_after_r2SCAN": {"cell_angstrom": [10.5, 10.5, 30.0], "elements": "O O O O O Si Si O Si Si Si Si O O O O O O Si O O O Si O Si Si O Si Si O O O O O O Si O O O O Si O O O O Si Si Si O O O Si Si Si O O O O O O O Si O O O Si O O Si Si O O Hf O O O Hf Hf O O O O Hf O O Hf O O Hf O Hf O O O Hf O O O O O Hf Hf O O O O O O O Hf O O O O O O O Hf Hf Hf Hf O O O O O Hf O O Hf Hf O O Hf Hf O O Hf Hf O Hf Hf O O Ti O Ba Ba O O Ba Ti Ba O O O O O O Ba Ba O", "tags": "000111011101001011000011101100111010001100010100101011000010011110001111122112112121112111222211122221122222211211121122211122222212112112111221111111111111111111", "positions_angstrom": [[0.65, 7.372, 8.902], [7.923, 1.244, 9.131], [8.606, 9.774, 6.118], [0.758, 5.291, 10.84], [2.73, 9.101, 13.552], [7.493, 6.854, 10.364], [7.054, 9.508, 6.561], [5.981, 7.132, 10.959], [8.344, 2.787, 9.454], [4.844, 6.236, 11.854], [3.577, 5.791, 7.493], [3.127, 9.99, 12.303], [9.646, 9.429, 8.426], [1.666, 3.479, 5.566], [8.707, 7.973, 10.369], [0.365, 2.667, 7.664], [7.692, 6.65, 13.881], [4.636, 6.699, 13.332], [6.63, 6.561, 7.296], [2.725, 1.775, 7.188], [2.504, 6.864, 6.894], [7.392, 6.573, 8.741], [0.1, 3.632, 13.929], [0.348, 3.052, 12.403], [6.41, 3.604, 11.842], [6.426, 0.661, 8.868], [5.638, 0.564, 10.248], [8.237, 5.486, 12.992], [10.016, 9.482, 6.858], [9.395, 3.806, 5.793], [9.842, 2.969, 10.072], [8.185, 5.742, 11.35], [3.013, 9.283, 10.759], [0.58, 0.2, 6.675], [7.26, 0.224, 12.453], [1.262, 1.297, 7.677], [8.175, 3.65, 8.106], [7.003, 2.709, 5.867], [7.264, 3.287, 10.524], [3.251, 6.056, 11.332], [0.353, 3.848, 6.517], [1.536, 0.612, 9.106], [5.041, 6.431, 7.585], [5.647, 2.275, 12.316], [3.737, 4.37, 6.747], [3.95, 0.93, 16.802], [5.783, 1.675, 6.176], [3.136, 2.977, 6.182], [7.367, 4.057, 13.089], [4.432, 2.27, 5.449], [1.935, 0.589, 11.816], [7.929, 3.869, 6.52], [2.363, 5.107, 10.376], [1.716, 10.227, 10.434], [6.676, 9.743, 8.134], [6.801, 7.912, 6.391], [5.627, 1.62, 7.811], [6.175, 0.134, 5.734], [0.273, 10.609, 16.44], [0.434, 5.36, 7.134], [0.163, 8.031, 6.441], [10.055, 8.414, 9.599], [0.376, 9.314, 10.679], [5.335, 4.723, 11.522], [4.631, 10.464, 12.541], [0.928, 6.899, 7.347], [2.892, 5.455, 8.924], [7.207, 5.324, 6.409], [5.896, 0.717, 11.856], [0.555, 3.626, 10.928], [2.136, 3.452, 10.44], [9.71, 5.015, 13.601], [6.043, 7.873, 18.697], [1.043, 0.31, 22.19], [9.787, 8.415, 24.2], [8.744, 9.678, 18.102], [2.726, 8.141, 17.969], [2.79, 1.727, 22.674], [1.281, 9.262, 18.87], [-0.233, 3.551, 17.03], [6.291, 0.357, 24.145], [2.836, 1.004, 20.477], [9.788, 6.975, 22.677], [2.754, 6.805, 20.646], [0.747, 1.645, 18.424], [8.138, 0.182, 19.905], [4.538, 8.09, 22.387], [2.705, 4.456, 19.434], [0.948, 0.386, 19.991], [5.529, 4.009, 19.851], [4.539, 9.563, 23.775], [8.05, 5.561, 22.191], [2.789, 0.358, 24.146], [8.036, 8.087, 22.389], [0.936, 2.019, 16.277], [4.256, 9.051, 19.023], [10.01, 4.382, 20.051], [6.285, 8.416, 24.203], [4.539, 2.841, 22.383], [6.291, 5.606, 24.146], [4.539, 4.313, 23.774], [1.193, 5.558, 20.055], [6.346, 7.746, 16.819], [9.792, 5.606, 24.15], [2.789, 5.608, 24.148], [2.79, 8.417, 24.201], [8.05, 0.31, 22.191], [1.042, 5.56, 22.191], [9.791, 0.355, 24.148], [6.296, 2.803, 18.562], [9.846, 6.815, 20.545], [8.04, 2.838, 22.388], [9.773, 9.557, 20.364], [9.741, 1.604, 20.513], [7.897, 4.204, 18.689], [1.039, 8.088, 22.39], [8.016, 1.657, 18.404], [9.958, 8.112, 18.87], [2.788, 6.978, 22.676], [6.287, 6.977, 22.677], [1.04, 9.563, 23.776], [6.318, 1.467, 20.472], [6.222, 6.59, 20.456], [0.264, 8.89, 14.575], [4.544, 0.314, 22.19], [9.791, 3.166, 24.198], [8.04, 9.562, 23.776], [6.288, 3.167, 24.199], [1.042, 2.838, 22.386], [1.042, 4.312, 23.775], [9.632, 2.902, 18.768], [2.792, 3.166, 24.2], [4.325, 6.6, 18.374], [4.314, 5.496, 20.1], [6.288, 1.728, 22.675], [8.074, 7.027, 18.767], [1.137, 6.764, 18.477], [8.043, 4.312, 23.775], [4.703, 0.216, 20.049], [4.785, 1.239, 18.246], [8.162, 5.588, 20.106], [9.791, 1.725, 22.674], [4.54, 5.563, 22.189], [5.904, 3.549, 16.804], [9.359, 9.438, 16.293], [2.499, 7.755, 16.054], [3.554, 4.722, 16.561], [9.799, 0.217, 13.054], [9.776, 7.731, 16.815], [2.938, 2.23, 16.662], [5.875, 8.709, 14.532], [1.75, 9.702, 15.256], [8.168, 5.785, 16.381], [2.972, 10.106, 16.91], [5.022, 0.681, 15.655], [8.161, 10.047, 15.142], [1.42, 4.049, 14.73], [6.528, 9.49, 19.872], [1.744, 0.869, 14.631], [7.057, 1.933, 15.041], [1.691, 6.72, 13.79], [9.843, 2.421, 14.675]]}, "run_times": ["melt and quench of 2 cells with the learned potential PET-MAD, 64 runs (162 atoms): 2,388 to 5,431 s each on 4 vCPUs (AMD EPYC, Intel Xeon).", "r²SCAN relaxation, 127 runs (162 atoms): 102 to 823 s each on 16 vCPUs (AMD EPYC, Intel Xeon).", "HSE06 single point, 4 runs (162 atoms): 502 to 1,070 s each on 16 vCPUs (AMD EPYC, Intel Xeon)."]}